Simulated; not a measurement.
{"formula": "GaSi3C3N", "space_group": "Pm", "property": "surface energy and band edges", "of": {"face": "(1 0 -1)", "terminations": ["Ga, with C at 0.51 Å beneath it as cut", "C, with Si at 0.43 Å beneath it as cut"]}, "method": {"name": "r²SCAN on a slab, with HSE06 for the band edges that are marked so", "program": "dft", "known_error": "In our tests on ten faces, ionisation energies were on average 0.4 eV off in HSE06 and 0.8 in r²SCAN, and up to 1.1 and 1.7 too low (MgO), and seven faces' affinities 0.3 and 0.4 eV off on average, and up to 0.9 and 1.2; the surface energy is untested."}, "notes": ["The band edges given are the crystal's own.", "Broken Si–C bonds may be left dangling, and a face that rebonds can have a far lower energy and other band edges.", "The surface stress is rough: in our test on one face of a metal, it went from 0.8 to 1.9 N/m with the mesh and the thickness.", "The cut breaks 8.8 Ga–C (1.99 to 2.01 Å) and 8.8 Si–C (1.88 to 1.89 Å) bonds per nm², for the two new faces together.", "The slab's two sides differ, so its energy and stress are their means, and any pair of numbers is in the order of the terminations.", "The slab is bare and stoichiometric. A learned potential (PET-OMat) chose its cut and starting positions, from which r²SCAN relaxed it, with its middle held. A reconstruction may have been missed.", "The remaining notes are on the crystal's structure and ground state.", "The gap in r²SCAN is typically 20 to 30% too narrow, by our tests."], "caution": "Some of these results are doubtful; see the notes after them.", "values": {"mean_surface_energy_J_per_m2": 3.76, "ionisation_energy_eV": [5.98, 6.72], "electron_affinity_eV": [2.95, 3.69], "ionisation_energy_hse06_eV": [6.49, 6.81], "electron_affinity_hse06_eV": [2.89, 3.21], "work_function_eV": [5.29, 6.02], "mean_tensile_surface_stress_averaged_over_directions_N_per_m": 0.0, "outer_atoms_move_out_from_slab_middle_A": [{"Ga": -0.16}, {"C": -0.05}]}, "structure": {"cell": {"a": 5.072, "b": 3.092, "c": 5.364, "beta": 90.24}, "sites": [["Ga", "1a", 0, 0, 0], ["Si", "1a", 0.4933, 0, 0.6675], ["Si", "1b", 0.5005, 0.5, 0.1738], ["Si", "1b", 0.9893, 0.5, 0.5014], ["C", "1a", 0.3956, 0, 0.0061], ["C", "1a", 0.8629, 0, 0.652], ["C", "1b", 0.3637, 0.5, 0.5009], ["N", "1b", 0.8582, 0.5, 0.1903]], "relaxed_in": "r²SCAN", "starting_structure": "a calculated one from the Alexandria database", "slab": {"atoms": 40, "thickness_A": 18.5, "surface_cell": {"a": 3.09, "b": 7.37, "gamma": 90.0}}}, "ground_state": {"method": "r²SCAN", "program": "dft", "energy_above_hull_meV_per_atom": 43, "magnetic_order": "none"}, "notes_on_the_results": {"notes": ["The slab has no gap, because its faces have states of their own or charge passes between them. Moments or a larger reconstruction could open a gap and lower the energy.", "HSE06 was run on a mesh that is coarse for a slab with no gap, so its band edges are less sure.", "Another cut of this face, which the learned potential puts about as low or lower, wasn't calculated to the end or failed a check."]}, "run_times": {"this_property": ["The learned potential PET-OMat, first guess at the structure, which DFT may not use (8 atoms): 9 s on 4 vCPUs (AMD EPYC).", "The learned potential PET-OMat, screening and relaxations of candidate slabs, 6 runs (at most 128 atoms): from 41 s (1 face) to 7.3 min (13 faces) on 16 vCPUs, summing to 13 min.", "r²SCAN single point, 10 runs: from 7 s (8 atoms, 147 k-points) to 95 s (32 atoms, 28 k-points, cell with vacuum) on 4 vCPUs (Intel Xeon), summing to 5.8 min.", "r²SCAN single point, 19 runs: from 15 s (24 atoms, 144 k-points, cell with vacuum) to 2.5 min (80 atoms, 72 k-points, cell with vacuum) on 16 vCPUs, summing to 17 min.", "r²SCAN relaxation in a fixed cell, 3 runs (cell with vacuum): from 15 s (24 atoms, 18 k-points, 8 steps) to 60 s (40 atoms, 60 k-points, 6 steps) on 16 vCPUs (Intel Xeon), summing to 1.7 min.", "HSE06 single point with band energies (8 atoms, 72 k-points, bands at 4 k-points): 7 s on 16 vCPUs (AMD EPYC).", "r²SCAN single point with band energies, 2 runs (8 atoms, bands at 1 k-point): 14 s (72 k-points) and 15 s (105 k-points) on 4 vCPUs (Intel Xeon).", "HSE06 single point (24 atoms, 21 k-points, cell with vacuum): 58 s on 16 vCPUs (Intel Xeon).", "Together these used 9.1 vCPU-hours.", "These runs were for 7 cuts of its faces together."]}}